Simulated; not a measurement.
{"formula": "BiPS4", "space_group": "Ibca", "property": "surface energy and band edges", "of": {"face": "(0 1 1)", "termination": "2 S, with BiS3 at 0.21 Å beneath it as cut"}, "method": {"name": "r²SCAN+rVV10 on a slab, with HSE06 for the band edges that are marked so", "program": "dft", "known_error": "In our tests on ten faces, ionisation energies were on average 0.4 eV off in HSE06 and 0.8 in r²SCAN, and up to 1.1 and 1.7 too low (MgO), and seven faces' affinities 0.3 and 0.4 eV off on average, and up to 0.9 and 1.2; the surface energy is untested."}, "notes": ["The cut breaks 4.9 Bi–S (2.75 to 2.95 Å) bonds per nm², for the two new faces together.", "The slab is bare and stoichiometric. A learned potential (PET-OMat) chose its cut and starting positions, from which r²SCAN+rVV10 relaxed it, with its middle held. A reconstruction may have been missed.", "The remaining notes are on the crystal's structure and ground state.", "Without spin–orbit coupling, the gap in r²SCAN+rVV10 of a compound of Pb, Bi or Po can be far wider than the real one, as it is in PbTe and Bi₂Te₃.", "With spin–orbit coupling a gap in r²SCAN+rVV10 is usually too narrow, so it needn't be nearer the real one than the gap without."], "caution": "The crystal's structure or ground state is in some doubt; see the notes after the results.", "values": {"surface_energy_J_per_m2": 0.24, "ionisation_energy_eV": 6.24, "electron_affinity_eV": 4.46, "ionisation_energy_hse06_eV": 6.62, "electron_affinity_hse06_eV": 4.33, "gap_at_face_eV": 1.78, "tensile_surface_stress_averaged_over_directions_N_per_m": 0.2, "outer_atoms_move_out_from_slab_middle_A": {"S": 0.12}}, "structure": {"cell": {"a": 11.058, "b": 10.6, "c": 19.535}, "sites": [["Bi", "8e", 0, 0.25, 0.1059], ["Bi", "8e", 0, 0.25, 0.3624], ["P", "8c", 0.0366, 0, 0.25], ["P", "8d", 0.25, 0.2814, 0], ["S", "16f", 0.0707, 0.0046, 0.6646], ["S", "16f", 0.0958, 0.1108, 0.4964], ["S", "16f", 0.1409, 0.1584, 0.2578], ["S", "16f", 0.2404, 0.1738, 0.0864]], "relaxed_in": "r²SCAN+rVV10", "starting_structure": "a measured one from the Crystallography Open Database", "slab": {"atoms": 144, "thickness_A": 28.0, "surface_cell": {"a": 11.06, "b": 12.41, "gamma": 63.5}}}, "ground_state": {"method": "r²SCAN+rVV10", "program": "dft", "energy_above_hull_meV_per_atom": 0, "magnetic_order": "none"}, "notes_on_the_results": {"notes": ["The values leave out spin–orbit coupling, which takes the crystal's gap from 1.78 to 1.40 eV, and can move both band edges.", "The remaining notes are on the crystal's structure and ground state.", "An estimate puts this formula's other structure higher. It rests on a stored DFT result in the DFT code's r²SCAN+D4, shifted by a fit to the scale of the DFT code's r²SCAN+rVV10. Only the shift depends on a structure that a learned potential relaxed.", "The ground state's band edges weren't searched for again with spin–orbit coupling, so its gap with that may be too wide."]}, "run_times": {"this_property": ["The learned potential PET-OMat, first guess at the structure, which DFT may not use (48 atoms): 11 s on 4 vCPUs (AMD EPYC).", "The learned potential PET-OMat, screening and relaxations of candidate slabs, 4 runs: from 2.3 min (at most 128 atoms, 1 face) to 10 min (at most 128 atoms, 9 faces) on 16 vCPUs (AMD EPYC), summing to 24 min.", "r²SCAN+rVV10 relaxation in a fixed cell, 6 runs (4 k-points, cell with vacuum): from 63 s (96 atoms, 7 steps) to 5.4 min (144 atoms, 8 steps) on 16 vCPUs (Intel Xeon), summing to 19 min.", "r²SCAN+rVV10 single point, 13 runs: from 11 s (48 atoms, 12 k-points) to 2.1 min (144 atoms, 4 k-points, cell with vacuum) on 16 vCPUs (Intel Xeon), summing to 11 min.", "r²SCAN+rVV10 single point with band energies, 5 runs: from 10 s (48 atoms, 12 k-points, bands at 1 k-point) to 5.5 min (144 atoms, 4 k-points, bands at 14 k-points, cell with vacuum) on 16 vCPUs (Intel Xeon), summing to 14 min.", "HSE06 single point with band energies (48 atoms, 9 k-points, bands at 2 k-points): 63 s on 32 vCPUs (AMD EPYC).", "HSE06 single point, 3 runs (96 atoms, cell with vacuum): from 1.9 min (1 k-point) to 3.1 min (2 k-points) on 16 vCPUs (Intel Xeon), summing to 7.3 min.", "Together these used 21 vCPU-hours.", "These runs were for 3 cuts of its faces together."]}}